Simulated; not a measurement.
{"formula": "AgScF5", "space_group": "Immm", "property": "dielectric response", "method": {"name": "r²SCAN finite displacements for the vibrations and the Born charges, by forces and Berry phases, and HSE06 perturbation theory for the electronic permittivity, at 0 K, in its magnetic order and averaged over that order's domains", "program": "dft", "known_error": "In our tests of this method on magnetic insulators in which HSE06 gave a value, most of them with a U, the electronic permittivity was typically 5% from the measured one (12 crystals, whose mean errors reached 10%), and the static one typically 7% (15, many measured at room temperature, whose mean errors reached 21%), but no tested crystal had a moment on a 4d or 5d metal."}, "notes": ["Perturbation theory here doesn't take r²SCAN with spin, so the electronic permittivity is HSE06's, on the same structure.", "The indices and the reflectance, at normal incidence, hold well below the gap and above the vibrations, and the polarisability is by Clausius and Mossotti's relation. A single permittivity is a mean over directions, and the single index and the reflectance follow from the mean electronic permittivity. The principal indices are listed lowest first, and the birefringence is their spread.", "Tensors have x along a and y in the plane of a and b, and a Born tensor is that of the atom at its site's listed position, with a row for each direction of the field. An element's sites are numbered in the structure's order.", "The listed frequencies are harmonic, at Γ and transverse, with each degenerate set given once, and a negative one is imaginary. Stability away from Γ wasn't calculated.", "The remaining notes are on the crystal's structure and ground state.", "r²SCAN can choose the wrong magnetic order, or give one to a crystal that really has none."], "caution": "Some of these results are doubtful; see the notes after them.", "structure": {"cell": {"a": 3.98, "b": 6.66, "c": 8.072}, "sites": [["Ag", "2a", 0, 0, 0], ["Sc", "2c", 0.5, 0.5, 0], ["F", "2d", 0.5, 0, 0.5], ["F", "4h", 0, 0.3018, 0.5], ["F", "4i", 0, 0, 0.2506]], "relaxed_in": "r²SCAN", "starting_structure": "a calculated one from the Alexandria database"}, "values": {"static_permittivity": null, "electronic_permittivity": 2.47, "ionic_permittivity": null, "refractive_index": 1.57, "principal_refractive_indices": [1.507, 1.549, 1.658], "birefringence": 0.151, "reflectance_below_the_gap": 0.05, "electronic_polarisability_Å3_per_formula_unit": 8.41, "static_permittivity_tensor": null, "electronic_permittivity_tensor": [[2.4, 0, 0], [0, 2.27, 0], [0, 0, 2.75]], "born_charges_e": [{"site": "Ag", "mean": 2.38, "tensor": [[2.42, 0, 0], [0, 1.83, 0], [0, 0, 2.89]]}, {"site": "Sc", "mean": 4.22, "tensor": [[3.81, 0, 0], [0, 4.24, 0], [0, 0, 4.62]]}, {"site": "F1", "mean": -1.38, "tensor": [[-2.58, 0, 0], [0, -0.84, 0], [0, 0, -0.72]]}, {"site": "F2", "mean": -1.31, "tensor": [[-1.28, 0, 0], [0, -2.07, 0], [0, 0, -0.59]]}, {"site": "F3", "mean": -1.3, "tensor": [[-0.54, 0, 0], [0, -0.54, 0], [0, 0, -2.8]]}], "infrared_active_frequencies_cm-1": [73, 126, 139, 142, 165, 184, 223, 228, 316, 410, 502, 537], "permittivity_that_each_adds": null, "other_optical_frequencies_cm-1": [-123, -37, 130, 208, 439, 574], "highest_polar_longitudinal_frequency_cm-1": 685}, "ground_state": {"method": "r²SCAN", "program": "dft", "energy_above_hull_meV_per_atom": 66, "magnetic_order": "antiferromagnetic"}, "notes_on_the_results": {"notes": ["The static permittivity is too unsure to count as a result. A vibration at Γ is imaginary, at 123i cm⁻¹, so in r²SCAN the crystal would distort, unless zero-point motion or heat holds it. The ions' response holds only at a minimum. Moving the atoms along the vibration at 123i cm⁻¹ would lower the space group to C2/m. As calculated, the static permittivity would be 6.99 along a, 14.5 along b and 7.57 along c, with a mean of 9.68.", "The lowest optical vibration's kinetic energy is 100% F, and the highest one's 100% F.", "By site, the lowest vibration's kinetic energy is 100% F2.", "Where the gap without exact exchange is narrow or closed, as it is here, HSE06's electronic permittivity can be far off.", "The structure's symmetry forbids piezoelectricity.", "For comparison, the crystal was relaxed again and calculated wholly in PBEsol, with a U of 5 eV on Ag. Its volume there is 0.3% smaller. Its gap on the k-mesh is then 1.73 eV. That gives a mean electronic permittivity of 3.02 and no firm static one, with the lowest vibration at 109i cm⁻¹. That relaxation, and any run in PBEsol with phonons or Berry phases, count in this record's times, but not in its values.", "The remaining notes are on the crystal's structure and ground state.", "Without a U, the gap in r²SCAN of a compound with moments on an open d shell can be several times too narrow."]}, "run_times": {"this_property": ["r²SCAN finite-difference Γ-point phonons with their ground state (14 atoms, 120 k-points, spin-polarised): 7.3 min on 16 vCPUs (Intel Xeon).", "r²SCAN single point with Berry-phase polarisation, 14 runs (14 atoms, 7×7×7 k-mesh, spin-polarised): 16 s to 1.7 min each on 16 vCPUs, summing to 13 min.", "HSE06 single point (14 atoms, 45 k-points, spin-polarised): 39 s on 16 vCPUs (Intel Xeon).", "HSE06 DFPT permittivity and Born charges with their ground state (14 atoms, 45 k-points, further k-points of its own for the field's response, spin-polarised): 7.7 min on 32 vCPUs (Intel Xeon).", "PBEsol+U single point, 4 runs (14 atoms, spin-polarised): from 7 s (32 k-points, light settings) to 16 s (48 k-points) on 4 vCPUs (Intel Xeon), summing to 44 s.", "PBEsol+U single point (14 atoms, 192 k-points, spin-polarised): 13 s on 16 vCPUs (Intel Xeon).", "PBEsol+U search for the lowest filling of the orbitals, 2 runs (14 atoms, 15 k-points, spin-polarised, light settings): 3 to 8 s each on 4 vCPUs (Intel Xeon).", "PBEsol+U relaxation (14 atoms, 48 k-points, spin-polarised, 5 steps): 5 s on 16 vCPUs (AMD EPYC).", "PBEsol+U single point with band energies, 3 runs (14 atoms, 192 k-points, spin-polarised): from 14 s (bands at 34 k-points) to 28 s (bands at 15 k-points) on 16 vCPUs (Intel Xeon), summing to 63 s.", "PBEsol+U DFPT Γ-point phonons, permittivity and Born charges with their ground state (14 atoms, 75 k-points, further k-points of its own for the field's response, spin-polarised): 2.1 min on 16 vCPUs (Intel Xeon).", "Together these used 11 vCPU-hours."]}}